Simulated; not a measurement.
{"formula": "Tl3Ce2YSe6", "space_group": "C2/m", "property": "band gap", "method": {"name": "HSE06, without phonons or spin–orbit coupling", "program": "dft", "known_error": "We have no test on such magnets, and in our tests on 44 magnetic insulators of 3d metals HSE06 missed the measured gap by 0.7 eV on average."}, "notes": ["The least direct gap is taken within one spin.", "Spin–orbit coupling, which is left out, may narrow this gap.", "In our tests on 202 insulators with thallium, it took 0.15 eV off the gap in the median, and up to 1.0.", "HSE06's band edges were sought on its k-mesh, at points where the ground state's bands lie at or near their edges, and where its own levels pointed to a narrower gap. So a place that symmetry doesn't fix is usually taken from those bands, and is only rough.", "HSE06 with spin–orbit coupling isn't set up here for magnets.", "Coordinates of k are in the reciprocal axes of the conventional cell.", "The remaining notes are on the crystal's structure and ground state.", "r²SCAN leaves the 4f electron of trivalent Ce at the Fermi level, which can make an insulator a metal. A partly filled 4f shell has several states in r²SCAN, and a calculation can end in one that is up to 0.1 eV per atom above the lowest.", "r²SCAN+rVV10 can choose the wrong magnetic order, or give one to a crystal that really has none."], "caution": "The crystal's structure or ground state is in some doubt; see the notes after the results.", "structure": {"cell": {"a": 7.399, "b": 12.809, "c": 8.031, "beta": 107.88}, "sites": [["Tl", "2a", 0, 0, 0], ["Tl", "4g", 0, 0.3317, 0], ["Ce", "4h", 0, 0.1665, 0.5], ["Y", "2d", 0, 0.5, 0.5], ["Se", "4i", 0.2471, 0, 0.7125], ["Se", "8j", 0.2318, 0.3381, 0.7097]], "relaxed_in": "r²SCAN+rVV10", "starting_structure": "a calculated one from the Alexandria database"}, "values": {"band_gap_eV": 1.93, "gap_type": "between opposite spins", "valence_top_at": "zone-boundary point k = (0, 0, 0.5)", "conduction_bottom_at": "near k = (0.33, 1, −0.33)", "least_direct_gap_eV": 2.35, "least_direct_gap_at": "zone-boundary point k = (0, 0, 0.5)", "band_gap_with_spin_orbit_eV": null}, "ground_state": {"method": "r²SCAN+rVV10", "program": "dft", "energy_above_hull_meV_per_atom": 3, "band_gap_eV": 0.89, "magnetic_order": "ferromagnetic", "kind_of_order_is_decided_in_this_method": false}, "notes_on_the_results": {"notes": ["The valence top is in the minority spin, and the conduction bottom in the other.", "The remaining notes are on the crystal's structure and ground state.", "The magnetic order is undecided, since the lowest states are too close to rank with confidence.", "The magnetic order is in doubt, since the runs that ranked the orders may have filled the orbitals differently."]}, "run_times": {"this_property": ["HSE06 single point with band energies (12 atoms, 3×3×3 k-mesh, bands at 7 k-points, spin-polarised): 27 min on 16 vCPUs (Intel Xeon)."]}}